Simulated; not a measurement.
{"film": "amorphous In–Ga–Zn oxide (In:Ga:Zn = 4:1:1)", "defect": "two H in an oxygen vacancy", "series": "Pairs of H in oxygen vacancies in amorphous In–Ga–Zn oxide (In:Ga:Zn = 4:1:1), from site to site", "method": "Plane-wave PAW DFT in our DFT code, at the one k-point (¼, ¼, ¼) and at the film's own fixed lattice. r²SCAN found the structures, with the middle of a smooth cutoff at 330 eV in the searches and then at 540 eV. HSE06, DD-PBE0 and HISS are single points at those structures, at 510 eV. DD-PBE0 has 1/ε∞ = 0.257 of exact exchange, by the film's calculated ε∞, and HISS is a double range-separated hybrid. An even number of electrons was relaxed without spin, and then tested for a lower magnetic state in r²SCAN, but in the hybrids only at saddles with a narrow gap. \"HSE06, relaxed\" is no single point, but has each structure converged again in HSE06. At each charge DFT relaxed starting structures about the site, and for a full shell that stayed there a learned potential proposed more. The lowest form at the site was taken, which needn't be the lowest in the cell. Where hops were searched, it then settled, step by step, into any lower minimum that it reaches with its electrons kept, either over less than 0.2 eV or, if that minimum is no hop away, by a way no higher than its lowest hop. Values are for the settled form unless they say otherwise. At charge 0 only forms with both H on metals were searched, and others may lie lower. At +2, which was searched less widely, the pair is H₂, or one H on metal with a hydroxyl near it. A formation energy has the Fermi level at the conduction edge, counts O from ½O₂ and H from ½H₂ at rest, and has Kumagai and Oba's correction for a charge's images. A level (q/q′) is the Fermi level at which those charges tie. Levels are counted from the same method's conduction edge in the perfect cell, with its atoms at rest, so a negative one is in the gap and a positive one in the band. That edge is at Γ, from a 2×2×2 mesh. Electrons that spread over more than a quarter of the atoms are the band's, and give no value. Atoms' shares and charges, lengths and harmonic wavenumbers are r²SCAN's. A free energy adds the ideal gas and three modes for each atom that comes or goes, and no other change in the film's vibrations or edges. To see whether the glass itself had relaxed, each full shell's form was undone, with any missing O put back in the best of up to 25 holes. A form one hop away wasn't, and may include such a gain. It's the end of one of the lowest few hops, and others may end lower. In, Ga and Zn count as bonded to O within 2.65, 2.35 and 2.5 Å, and to H within 2.45, 2.2 and 2.25. A bond to O is broken or made if it passes that by 0.15 Å on both sides. Coordinates are in Å from the O, the vacant site, the H or the middle of two H.", "film's_making": "The film is modelled by 7 cubic, periodic and stoichiometric cells of 174 atoms, with no surface and no hydrogen of their own. A learned potential cooled each from a melt, at 10 K/ps from 1,900 to 700 K, at no pressure. 1 more of this film's cells was dropped for beginning to crystallise. r²SCAN relaxed the cells to zero pressure, though a cube keeps a shear stress of about 1 GPa, and aged them: it put a vacancy (neutral, and +2) or a proton at each O, or a hydride beside each metal atom, relaxed, undid that and relaxed again, and kept any form that was over 0.04 eV lower with no O–O or metal–metal bond. A wider search can still find lower ones. A sputtered or ALD film isn't made so, and its structure may differ.", "known_errors": "At 34 sites r²SCAN's search was repeated with twice the effort and another seed. Of their 60 forms, 49 kept their energy within 0.05 eV. Seven came out lower, by up to 0.4 eV (about 30% of r²SCAN's gap), and four higher, by up to 0.75. Forms in five compositions were relaxed again in cells eight times as large, in r²SCAN at the lower cutoff and with no new search. Some bare vacancies then gave their electrons to the band, and fell by 0.4 to 1.5 eV (30% of r²SCAN's gap or more), so the small cell can hold forms that a film wouldn't. They were all three neutral ones whose filled level lay within 0.3 eV of the conduction edge, three of 13 from there to 0.7, and seven of nine at +1 within 0.6, but none of 13 deeper forms. With electrons kept at the defect, 39 levels moved by 0.05 eV (root mean square; 4% of that gap), and 81 formation energies by 0.06, but 20 others, in which more than five atoms move over 0.5 Å, by 0.18 (15%). At the same structures, 16 r²SCAN levels differed in VASP by 0.04 eV, and 40 formation energies by 0.07 (root mean squares; 3 and 5% of the gap). From each method's conduction edge, 29 levels lay on average 0.57 eV higher in r²SCAN than in the RPA with G₀W₀'s edge, and 0.40 higher in HSE06 (19 and 14% of G₀W₀'s gap). DD-PBE0's and HISS's differed from the RPA's by 2 and 5% of it (root mean squares), though their gaps are 17% wider.", "lab_check": "We found no measured thermodynamic level or formation energy of this defect in an amorphous film, so those and their trends with composition are unchecked. HSE06's gap of amorphous InGaZnO₄ is 21% under measured ones, and DD-PBE0's and HISS's are 8 to 9% over.", "cell": {"atoms": "In48 Ga12 Zn12 O102", "side_Å": 13.16, "film's_density_g/cm³": 6.37}, "site": "cell 1, site 98 (In4), an O that was chosen at random, apart from its cell's others", "that_O_in_the_perfect_film": {"its_metals_(and_how_many_O_each_has)": "In at 2.12 Å (5 O), In at 2.15 Å (5 O), In at 2.17 Å (5 O), In at 2.20 Å (5 O)", "Bader_charge_e": -1.29, "electron's_potential_energy_over_the_mean_at_O_eV": -0.23, "atoms_within_3.5_Å_xyz": "O 0.00 0.00 0.00; In -1.31 -1.58 0.53; In 0.52 0.66 1.98; In -0.74 1.20 -1.64; In 1.99 -0.67 -0.67; O 0.84 -0.13 -2.52; O 2.32 -0.20 1.31; O -0.62 -1.11 2.58; O -2.83 -0.20 0.63; O -1.47 2.58 -0.16; O -1.46 -2.06 -1.63; O 1.42 -2.62 -1.24; O 0.87 2.66 1.62"}, "cell's_gap_eV": {"r²SCAN": 1.07, "HSE06": 2.11, "DD-PBE0": 2.86, "HISS": 2.98, "HSE06, relaxed": 2.19}, "calculated_static_permittivity_in_the_correction": 14.0, "charges": [{"charge": "+2", "starting_structures": "31, of which 2 went to another place or bonding", "hydrogen_is": "one H on metal and a hydroxyl", "hydrogen": [{"nearest_O_Å": 2.463, "its_metals": "In at 1.86 Å (4 O), In at 2.21 Å (5 O), In at 2.26 Å (4 O)", "other_H_Å": 4.306, "Bader_charge_e": -0.48}, {"nearest_O_Å": 0.972, "next_O_Å": 2.37, "between_those_O_Å": 3.3, "nearest_O's_metals": "In at 2.24 Å (6 O), In at 2.25 Å (6 O), In at 2.46 Å (5 O)", "other_H_Å": 4.306, "Bader_charge_e": 0.57}], "from_the_chosen_site_Å": 2.25, "film's_change": {"furthest_move": "In by 1.24 Å", "move_over_0.5_Å": "2 In", "bonds_broken": "2 In–O", "bonds_made": "4 In–O"}, "atoms_within_3.5_Å_xyz": "In 1.31 -0.28 0.39; O -0.97 0.42 0.98; H 0.86 -1.18 -1.58; H -0.86 1.18 1.58; O 0.26 -2.08 0.94; O 1.83 1.65 -0.05; O -0.41 1.44 -2.01; In -2.23 0.88 -0.82; O -1.92 -1.24 -1.24; In -0.34 -2.54 -1.16; O 1.64 0.32 2.37; In -1.42 -1.33 2.32; O 3.07 -1.10 -0.49; In 0.69 3.06 -1.16", "H's_wavenumbers_cm⁻¹": [3632, 1372, 873, 839, 755, 679], "formation_energy_eV": {"r²SCAN": 1.81, "HSE06": 2.0, "DD-PBE0": 2.66, "HISS": 3.02, "HSE06, relaxed": 2.1}, "of_which_the_images'_correction_in_r²SCAN_eV": 0.31, "to_add_for_a_free_energy_eV": {"for its H, against 0.05 bar of H₂": {"100 °C": 0.74}, "note": "Those two gases can't be in equilibrium together. In H₂, water sets a far lower potential for O, which wasn't calculated."}}, {"charge": "+1", "starting_structures": "2, of which 1 trapped their charge elsewhere in the film and 1 gave electrons to the conduction band", "no_form": "r²SCAN found none here, and the hybrids weren't tried."}, {"charge": "0", "starting_structures": "39", "hydrogen_is": "two H on metals", "hydrogen": [{"nearest_O_Å": 2.619, "its_metals": "In at 2.05 Å (4 O), In at 2.06 Å (4 O), In at 2.32 Å (5 O)", "other_H_Å": 2.7, "Bader_charge_e": -0.52}, {"nearest_O_Å": 2.472, "its_metals": "In at 1.84 Å (4 O), In at 1.94 Å (4 O)", "other_H_Å": 2.7, "Bader_charge_e": -0.45}], "from_the_chosen_site_Å": 1.2, "film's_change": {"furthest_move": "In by 1.30 Å", "move_over_0.5_Å": "2 In, 7 O and 1 Zn", "bonds_broken": "6 In–O and 2 Zn–O", "bonds_made": "8 In–O and 1 Zn–O"}, "H's_wavenumbers_cm⁻¹": [1573, 1080, 885, 811, 722, 592], "formation_energy_eV": {"r²SCAN": 4.1, "HSE06": 3.92, "DD-PBE0": 3.92, "HISS": 4.02, "HSE06, relaxed": 3.93}, "a_lower_form_one_hop_away": {"hop": "from two H on metals to H₂", "barrier_in_r²SCAN_eV": 1.68, "formation_energy_eV": {"r²SCAN": 3.94, "HSE06": 4.02, "DD-PBE0": 4.05, "HISS": 4.68, "HSE06, relaxed": 3.98}}, "to_add_for_a_free_energy_eV": {"note": "Those two gases can't be in equilibrium together. In H₂, water sets a far lower potential for O, which wasn't calculated."}}], "level_(+2/0)_from_the_conduction_edge_eV": {"r²SCAN": 1.14, "HSE06": 0.96, "DD-PBE0": 0.63, "HISS": 0.5, "HSE06, relaxed": 0.92}, "that_level_with_the_lower_forms_one_hop_away_eV": {"r²SCAN": 1.06, "HSE06": 1.01, "DD-PBE0": 0.7, "HISS": 0.83, "HSE06, relaxed": 0.94}, "stable_charge_at_the_conduction_edge,_before_any_hop": {"r²SCAN": "+2", "HSE06": "+2", "DD-PBE0": "+2", "HISS": "+2", "HSE06, relaxed": "+2"}, "those_methods_agree_on_it": true, "formation_energy_of_this_site's_vacancy_with_no_H,_before_any_settling_elsewhere,_by_charge_eV": {"+2": {"r²SCAN": 2.11, "HSE06": 2.32, "DD-PBE0": 3.0, "HISS": 3.39, "HSE06, relaxed": 2.42}, "0": {"r²SCAN": 3.6, "HSE06": 3.61, "DD-PBE0": 3.68, "HISS": 4.42, "HSE06, relaxed": 3.53}}, "energy_of_filling_it_from_H₂,_for_each_H,_with_electrons_at_the_conduction_edge_eV": {"from charge 0 to 0": {"r²SCAN": 0.25, "HSE06": 0.16, "DD-PBE0": 0.12, "HISS": -0.2, "HSE06, relaxed": 0.2}, "from charge +2 to 0": {"r²SCAN": 0.99, "HSE06": 0.8, "DD-PBE0": 0.46, "HISS": 0.31, "HSE06, relaxed": 0.76}}, "repeats": [{"method": "Exact exchange with RPA correlation in our DFT code, on r²SCAN's orbitals, with a screening cutoff of 200 eV and at the same k-point and structures. The program warns of so coarse a mesh, but in one InGaZnO₄ cell a 2×2×2 one moved a level and two barriers by under 0.01 eV (about 1% of a barrier). The gap and the edge are G₀W₀'s, on r²SCAN, with a 2×2×2 mesh and a screening cutoff of 100 eV, and the images' correction is r²SCAN's.", "cell's_gap_eV": 2.37, "level_(+2/0)_from_the_conduction_edge_eV": 0.58}], "notes": ["At charge +2, the film doesn't go back once the defect is undone, but in r²SCAN stays 0.12 eV over where it began.", "At charge 0, the film doesn't go back once the defect is undone, but in r²SCAN stays 0.23 eV over where it began."], "note_on_the_runs": "A run of rough relaxations has up to four, with the time of all and the steps of the longest.", "run_times": ["rough r²SCAN relaxations of a search, in our DFT code, 42 runs (174 to 175 atoms): 38 to 910 s each on 8 vCPUs (AMD EPYC).", "relaxations with a learned potential, and not DFT, 2 runs (175 atoms): 8 to 9 s each on one shared H100.", "r²SCAN relaxation and single point, in our DFT code, 4 runs (174 to 175 atoms): 251 to 358 s each on 8 vCPUs (AMD EPYC).", "single points in HSE06, DD-PBE0, HISS, with the search for lower states, in our DFT code, 3 runs (174 to 175 atoms): 39 to 53 s each on one H200.", "HSE06 relaxation and single point, in our DFT code, 3 runs (174 to 175 atoms): 22 to 26 s each on one H200.", "r²SCAN force constants by finite differences, in our DFT code, 3 runs (174 to 175 atoms): 259 to 701 s each on 8 vCPUs (AMD EPYC).", "the molecule O₂ in each method, in our DFT code (2 atoms): 58 s on one H200.", "the molecule H₂ in each method, in our DFT code (2 atoms): 136 s on one H200.", "single point with r²SCAN, then GW, in our DFT code (174 atoms): 41 s on one H200.", "single point with r²SCAN, then the RPA, in our DFT code, 2 runs (175 atoms): 98 to 106 s each on one H200.", "r²SCAN relaxation and single point, in our DFT code (174 atoms): 14 s on one H200.", "single points in r²SCAN, HSE06, DD-PBE0, HISS, with the search for lower states, in our DFT code (174 atoms): 149 s on one H200.", "single points in HSE06, with the search for lower states, in our DFT code (174 atoms): 40 s on one H200."]}